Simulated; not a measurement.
{"formula": "La7BBr12", "space_group": "R-3", "property": "magnetic ground state among collinear orders", "method": {"name": "r²SCAN+rVV10", "program": "dft", "known_error": "On insulators without a U in our tests, it told rightly whether a magnet has a net moment or is an antiferromagnet in 124 of 135, missed measured ordered moments by 0.4 μB on average, and gave an order to 9 of 22 that really have none. Its competing phases and elements may have used any of our builds. Put on one zero, their energies agreed within 0.13 meV per atom in nine of ten, but about one magnetic run in fifty ended in another state."}, "notes": ["The moments are spins alone, and a site's is that within a sphere whose radius is about 0.4 of its atom's shortest bond.", "A label such as La2 counts that element's sites, in the structure's order."], "caution": "Some of these results are doubtful; see the notes after them.", "values": {"magnetic_order": "antiferromagnetic", "kind_of_order_is_decided_in_this_method": true, "net_moment_μB_per_formula_unit": 0.0, "site_moments_μB": {"La2": [0.13, -0.13], "B": [0.2, -0.2]}, "list_of_orders": [{"order": "the ground state's order (spins opposed in all of the B–B pairs at 9.37 Å)", "energy_meV_per_magnetic_atom": -10.0}, {"order": "spins opposed in 1/3 of the B–B pairs at 9.37 Å", "energy_meV_per_magnetic_atom": -3.6}, {"order": "parallel spins (0.1 μB on B)", "energy_meV_per_magnetic_atom": 0}, {"order": "no moments", "energy_meV_per_magnetic_atom": 15.1}]}, "structure": {"cell": {"a": 15.137, "c": 10.178}, "sites": [["La", "3a", 0, 0, 0], ["La", "18f", 0.0441, 0.1632, 0.3438], ["B", "3b", 0, 0, 0.5], ["Br", "18f", 0.0221, 0.5876, 0.165], ["Br", "18f", 0.0515, 0.1898, 0.8448]], "relaxed_in": "r²SCAN+rVV10", "starting_structure": "a calculated one from the Alexandria database"}, "ground_state": {"method": "r²SCAN+rVV10", "program": "dft", "energy_above_hull_meV_per_atom": 33}, "notes_on_the_results": {"notes": ["By their coarse meshes of k-points, the list's energies can be several meV off.", "Spins are parallel out to 3.87 Å, and opposed in all of the La2–La2 pairs at 4.61 Å and in none at 5.45 Å. The pairs that Br bridges at over 140° are La–Br–La at 6.16 Å (176°), all opposed.", "This is the lowest state found from five collinear starts. The list's distances and energies, per magnetic atom, are from rougher runs with fewer k-points, on the structure relaxed from parallel spins. With the two compared states relaxed and with the full k-points, this state lies 11.8 meV per magnetic atom below parallel spins. The atoms that count as magnetic here are 6/7 of the La.", "In r²SCAN+rVV10, a gap as narrow as this crystal's is often half the real one, or less."]}}